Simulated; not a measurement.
{"formula": "La5PdIn4", "space_group": "P4/mmm", "property": "optical response and colour of a metal", "method": {"name": "r²SCAN", "program": "dft", "known_error": "In our tests on 21 metals, its reflectance near 633 nm missed the measured one by 4 percentage points in the median, but by 19 to 28 in copper, TiN and AuAl₂, and in an earlier test by 38 in VN."}, "notes": ["The spectrum is that of independent particles, without local fields or spin–orbit coupling. The free electrons' damping isn't calculated, but taken as 0.1 eV. The transitions between bands are smeared by 0.1 eV, and their lifetimes, which would smooth peaks and dips, are left out.", "A reflectance is a flat surface's at normal incidence, and the colour is that of its mirror reflection in daylight. They and ε are means over polarisations. The film is free-standing and has that mean ε, and the sunlight is AM1.5G. The sphere is far smaller than the wavelength, and a value for a range is a mean over photon energy.", "r²SCAN misplaces the f levels of La, so the transitions from or to them are unreliable.", "The lowest plasmon is taken as the first energy at which ε₁ rises through zero with an ε₂ under 2, or under 5 if that zero is sharp. The strongest peak of energy loss can lie far higher. Over 8 eV ε₁ often grazes zero, so the plasmon can be many eV wide, and another zero could have counted. Its energy hasn't been tested against measurement."], "structure": {"cell": {"a": 3.702, "c": 21.559}, "sites": [["La", "1a", 0, 0, 0], ["La", "2g", 0, 0, 0.2083], ["La", "2g", 0, 0, 0.4175], ["Pd", "1d", 0.5, 0.5, 0.5], ["In", "2h", 0.5, 0.5, 0.104], ["In", "2h", 0.5, 0.5, 0.3118]], "relaxed_in": "r²SCAN", "starting_structure": "a calculated one from the Alexandria database"}, "values": {"unscreened_plasma_energy_of_free_electrons_eV": 3.41, "least_unscreened_plasma_energy_over_polarisations_eV": 2.79, "polarisation_of_plasmon_and_onset": "across c", "lowest_plasmon_eV": 11.27, "interband_onset_eV": null, "reflectance_percent": {"450 nm": 54, "550 nm": 60, "633 nm": 59, "650 nm": 59}, "permittivity_at_633_nm": {"ε1": -3.3, "ε2": 23}, "interband_ε2": {"0.5 eV": 63, "0.75 eV": 43, "1 eV": 32, "1.25 eV": 25, "1.5 eV": 23, "2 eV": 22, "3 eV": 9.7, "5 eV": 7.5}, "plasmonic_quality_−ε1/ε2_at_633_nm": 0.14, "colour_CIELAB": {"L*": 81, "a*": -3, "b*": 4, "C*": 5}, "sunlight_absorbed_by_an_opaque_piece_percent": 41, "daylight_through_a_10_nm_film_percent": 23, "width_of_hyperbolic_range_eV": 0.0, "absorption_of_a_small_sphere_in_water_um2_per_um3": {"400 to 700 nm": 19, "700 to 1350 nm": 5.6}, "mean_interband_ε2_from_800_to_2500_nm": 35}, "ground_state": {"method": "r²SCAN", "program": "dft", "energy_above_hull_meV_per_atom": 48, "magnetic_order": "none"}, "notes_on_the_results": {"notes": ["The free electrons' plasma energy is 3.41 eV (3.7 across c and 2.8 along c). The plasmon is given for light polarised across c, where the crystal conducts best. That polarisation's ε₁ first rises through zero at 1.57 eV, but with an ε₂ of 21 that is too damped to count as a plasmon. The lowest zero that is sharp, or has little loss, is the plasmon at 11.27 eV.", "Up to 8 eV, the mean ε₂ of the transitions between bands has a local peak of 9.3 at 4.7 eV. For light polarised across c, the ε₂ of the transitions between bands is already over 1 at 0.3 eV, the lowest energy that is looked at, so no onset is given. A clear window, in which it stays under 1 just above the plasmon, is looked for only where the plasmon lies under 5 eV.", "At 633 nm, depending on the polarisation, it reflects 60% across c and 57% along c, a contrast of 3 points.", "The absorption of a small sphere of it in water has no strong, clear peak between 0.5 and 5 eV, but rises to 69 μm² per μm³ by 5 eV. The sphere's plasmon needs ε₁ near −3.5 and a small ε₂.", "From 4.01 eV to 4.92 eV, ε₁ is negative for one polarisation and positive for another, and that is the widest of several such stretches. But to count as hyperbolic it has to be larger in size than ε₂ in both, and no such range is 0.05 eV wide. Within that stretch it comes nearest at 4.61 eV, where ε is −2.5 + 9.7i across c and 2.2 + 8.3i along c."]}, "run_times": {"this_property": ["r²SCAN single point with independent-particle optics (10 atoms, 196 k-points, 211 bands, k·p interpolation between the k-points): 3.2 min on 4 vCPUs (AMD EPYC)."]}}